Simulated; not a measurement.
{"material": "amorphous SiO₂/largely crystalline HfO₂ with an oxide layer of 50% Mg and 50% Tm, at 3.6×10¹⁴ cations/cm²", "family": "thinner and thicker dipole layers between amorphous silica and largely crystalline hafnia", "design": {"dopant": "Mg", "codopant": "Tm", "share": 50, "cations": 4}, "added_cations_1e14_per_cm2": {"Mg": 1.81, "Tm": 1.81}, "method": "Learned potentials made this structure. NEP89 quenched the two films, and PET-MAD relaxed them, and then, with every mass set to 25 u, melted the middle of the stack at 5000 K, held it at 3200 K for 4.5 ps, cooled it to 1400 K in 9 ps and then to 100 K, and relaxed it. r²SCAN in our DFT code at 500 eV (PAW, Γ point, dipole correction) then relaxed it for up to 12 steps, towards 0.12 eV/Å. Atoms tagged 0 stayed where the potentials put them, and those tagged 2 moved as one body. The undoped stacks' and crystalline oxides' values were calculated beforehand in our DFT code, with the same PAW files. A threshold shift is the vacuum step of a blank, which is the same stack with a layer of HfO₂, less this stack's. The learned potential is poor for open 4f shells, so it melted Lu in place of Tm, and only the DFT relaxation tells the two apart. There Tm is trivalent, with its 4f electrons held in the core, so their levels are left out of the gap. The blank's layer has as many cations as this one. What HSE06 adds to the blank is taken from a blank with eight. No cell was tested for whether bonds still join the silica to the hafnia.", "check_against_measurements": "At this dose the method failed its check. With La, Al and Y, mean shifts from the blank were 0.165 V off, where predicting no shift gives 0.166, though the three came out in the measured order. From the stack with no layer, which wasn't the check's zero, they were 0.05 V off. The measured values were interpolated or scaled from other doses, and the other elements and quantities are unchecked at this one. Measured with Mg alone, in other stacks: −0.2 V (Ritzenthaler et al., ICICDT 2015) and −0.5 V (Sato et al., VLSI Symposium 2008), both at unknown doses. No measured shift was compared for Tm.", "limits": "There is no silicon channel, gate metal or fixed charge, and the layer was put at the interface by hand. The potentials have no explicit long-range electrostatics. PET-MAD's energies favour large dipoles more than r²SCAN's do, so it probably exaggerates differences between layers. The slab's free faces can set its gap. The melt's height is fixed by an assumed volume for each oxide, which the added thickness mostly repeats.", "note": "This is one small glass. Its step scatters from glass to glass by 0.6 to 1.2 V, depending on the layer, so only the mean of many is a prediction. A state's shares are as our DFT code divides it among the atoms, and another division would give other shares.", "caution": "Some of these results are doubtful; see the notes after them.", "zero_of_the_shifts": "The blank only adds HfO₂ to HfO₂, which should shift nothing, yet its vacuum step lies 0.21 ± 0.05 V from that of the stack with no layer, for an unknown cause. So the zero of these shifts is unsure by about that much, and those from the blank were mostly more negative than the measured ones.", "threshold_shift_of_all_cells_V": {"mean": -0.26, "standard_error": 0.084, "cells": 127, "mean_from_the_stack_with_no_layer": -0.047}, "r2SCAN": {"vacuum_step_hafnia_less_silica_eV": -1.267, "slab_gap_eV": 3.816, "highest_filled_state_shares": {"Si": 0.03, "O": 0.94, "Hf": 0.01, "Mg": 0.02, "Tm": 0.0}, "lowest_empty_state_shares": {"Si": 0.0, "O": 0.39, "Hf": 0.61, "Mg": 0.0, "Tm": 0.01}, "threshold_shift_V": 0.2, "largest_force_left_eV_per_angstrom": 0.111, "dopants": {"Mg": {"effective_coordination_number": 4.66, "oxygen_bond_angstrom": 2.067, "share_of_its_oxygens_on_Si": 0.22, "share_of_its_oxygens_on_Hf": 0.89}, "Tm": {"effective_coordination_number": 4.64, "oxygen_bond_angstrom": 2.184, "share_of_its_oxygens_on_Si": 0.55, "share_of_its_oxygens_on_Hf": 0.73}}, "Si_O_Si_bridges": 40, "oxygens_on_one_Si": 16, "O_O_bonds": 0}, "structure_from_the_learned_potentials": {"cell_angstrom": [10.5, 10.5, 28.0], "elements": "Si Si Si O O Si O Si O O O O O Si O Si O Si O O O Si O O Si O O O O O Si Si Si O Si Si O Si O O O O Si O Si O O O O O Si Si O O O Si Si O O O Si O O Si O O O O O O O O Hf O O O Hf O O O O O O O O O O O Hf Hf O O O O Hf O Hf Hf Hf Hf Hf O O O O Hf O Hf O Hf Hf O O O O Hf O O Hf O Hf Hf Hf O O Hf Hf O Hf Hf O O O O Hf O O O O O O O O O O O O Mg O O Tm Tm Mg", "tags": "100000100111101010100010000011111100110000011010001111111110111101101000122212212212222111111221112121211212122211211122211221112212212111221221111111111", "positions_angstrom": [[3.655, 6.329, 12.171], [4.351, 6.326, 9.047], [2.448, 8.462, 8.198], [2.838, 4.144, 6.358], [7.627, 9.33, 5.5], [5.653, 1.527, 7.947], [4.895, 0.971, 9.23], [7.677, 0.293, 6.194], [6.146, 0.677, 6.628], [9.904, 4.614, 15.0], [8.109, 7.768, 12.533], [4.079, 6.197, 10.615], [1.821, 4.783, 15.619], [7.079, 5.138, 6.3], [10.257, 9.343, 12.596], [1.261, 4.443, 6.608], [2.208, 3.587, 10.496], [0.442, 7.311, 6.549], [4.054, 10.44, 11.27], [1.574, 8.473, 6.814], [0.241, 3.421, 5.806], [9.214, 2.897, 6.123], [9.21, 5.316, 12.177], [8.537, 1.519, 5.464], [8.112, 7.9, 6.13], [5.745, 7.101, 8.888], [7.882, 7.853, 7.751], [10.353, 6.924, 7.999], [10.128, 3.651, 10.48], [8.009, 10.397, 13.281], [0.347, 7.163, 9.533], [8.891, 8.946, 13.368], [8.7, 6.703, 11.482], [1.041, 5.886, 10.204], [7.291, 6.694, 8.74], [4.309, 4.074, 7.036], [9.944, 1.445, 14.539], [5.726, 6.628, 14.58], [3.362, 9.729, 8.546], [4.557, 2.524, 7.349], [8.149, 4.062, 5.739], [8.451, 0.153, 7.612], [8.473, 1.536, 8.481], [9.054, 8.496, 14.885], [3.527, 0.307, 9.776], [7.405, 5.312, 7.892], [1.319, 8.489, 9.446], [3.285, 7.091, 8.112], [7.002, 2.208, 8.55], [9.685, 7.836, 5.696], [0.519, 5.785, 15.258], [9.76, 3.784, 12.065], [7.741, 6.332, 10.242], [3.0, 4.893, 12.625], [5.945, 8.272, 14.834], [8.542, 1.454, 13.765], [3.484, 0.594, 12.658], [9.255, 0.993, 9.826], [0.793, 3.448, 12.791], [4.376, 4.826, 8.471], [2.382, 3.516, 12.1], [4.867, 6.564, 13.19], [3.219, 2.239, 12.557], [0.952, 4.311, 9.798], [0.984, 4.418, 8.227], [2.022, 0.856, 9.949], [2.683, 8.655, 14.982], [9.368, 2.627, 7.721], [7.551, 10.011, 16.521], [7.318, 6.586, 5.566], [1.026, 5.926, 5.97], [5.529, 4.662, 6.111], [3.572, 1.254, 17.161], [3.696, 6.54, 20.714], [6.183, 1.294, 22.473], [3.696, 10.04, 20.715], [8.624, 1.517, 16.886], [6.225, 6.541, 20.516], [0.978, 6.536, 20.537], [5.249, 5.085, 18.613], [6.182, 4.792, 22.47], [3.383, 1.287, 22.534], [7.492, 1.225, 18.476], [8.623, 8.288, 22.536], [0.937, 4.787, 22.493], [6.183, 8.297, 22.466], [8.952, 3.034, 20.722], [10.141, 1.348, 18.949], [6.361, 10.122, 18.328], [1.571, 8.509, 13.49], [5.144, 8.257, 18.602], [10.239, 4.836, 18.918], [0.692, 6.763, 14.02], [6.225, 10.048, 20.512], [2.234, 6.538, 22.116], [7.86, 6.527, 17.051], [1.032, 6.381, 18.412], [9.004, 8.378, 16.927], [10.07, 1.285, 21.016], [6.191, 10.24, 14.865], [7.476, 10.039, 22.101], [10.061, 10.156, 16.972], [0.979, 10.039, 20.536], [4.773, 6.306, 15.942], [8.735, 2.623, 12.602], [2.234, 3.036, 22.116], [0.098, 6.699, 16.592], [10.067, 4.785, 21.019], [0.052, 8.238, 18.752], [7.475, 6.538, 22.103], [2.234, 10.038, 22.117], [8.952, 10.036, 20.72], [7.714, 8.511, 18.6], [4.923, 1.13, 18.85], [6.227, 3.037, 20.514], [0.784, 3.083, 18.506], [4.513, 3.076, 17.008], [7.732, 3.304, 17.032], [7.475, 3.035, 22.102], [3.383, 8.288, 22.533], [4.814, 4.79, 20.997], [3.764, 4.924, 17.138], [6.515, 6.786, 18.462], [0.98, 3.032, 20.534], [3.698, 3.039, 20.718], [0.915, 10.239, 18.408], [0.848, 2.894, 15.046], [5.053, 10.355, 16.552], [4.813, 8.292, 20.995], [4.815, 1.29, 20.996], [2.381, 1.886, 15.631], [0.939, 8.289, 22.494], [8.621, 4.785, 22.534], [9.78, 7.635, 10.631], [10.068, 8.288, 21.018], [6.933, 5.636, 14.538], [2.122, 1.563, 18.485], [7.395, 1.602, 14.91], [0.939, 1.289, 22.493], [8.625, 1.284, 22.535], [2.644, 7.568, 12.174], [8.953, 6.537, 20.724], [3.382, 4.789, 22.531], [4.654, 0.356, 13.761], [10.398, 2.661, 16.767], [2.232, 4.493, 18.376], [2.002, 10.455, 12.797], [8.077, 4.876, 15.877], [2.808, 6.8, 17.678], [2.622, 9.829, 17.536], [0.328, 10.432, 10.675], [3.824, 8.334, 16.605], [6.218, 2.917, 18.343]]}, "structure_after_r2SCAN": {"cell_angstrom": [10.5, 10.5, 28.0], "elements": "Si Si Si O O Si O Si O O O O O Si O Si O Si O O O Si O O Si O O O O O Si Si Si O Si Si O Si O O O O Si O Si O O O O O Si Si O O O Si Si O O O Si O O Si O O O O O O O O Hf O O O Hf O O O O O O O O O O O Hf Hf O O O O Hf O Hf Hf Hf Hf Hf O O O O Hf O Hf O Hf Hf O O O O Hf O O Hf O Hf Hf Hf O O Hf Hf O Hf Hf O O O O Hf O O O O O O O O O O O O Mg O O Tm Tm Mg", "tags": "100000100111101010100010000011111100110000011010001111111110111101101000122212212212222111111221112121211212122211211122211221112212212111221221111111111", "positions_angstrom": [[3.429, 6.564, 12.122], [4.351, 6.326, 9.047], [2.448, 8.462, 8.198], [2.838, 4.144, 6.358], [7.627, 9.33, 5.5], [5.653, 1.527, 7.947], [4.901, 0.954, 9.215], [7.677, 0.293, 6.194], [6.146, 0.677, 6.628], [9.521, 5.08, 15.008], [7.947, 8.076, 12.462], [3.992, 6.317, 10.616], [1.448, 5.29, 15.608], [7.079, 5.138, 6.3], [10.009, 9.665, 12.656], [1.261, 4.443, 6.608], [2.003, 3.69, 10.528], [0.442, 7.311, 6.549], [3.928, 10.659, 11.263], [1.574, 8.473, 6.814], [0.241, 3.421, 5.806], [9.214, 2.897, 6.123], [9.115, 5.603, 12.2], [8.537, 1.519, 5.464], [8.112, 7.9, 6.13], [5.745, 7.101, 8.888], [7.882, 7.853, 7.751], [10.353, 6.924, 7.999], [9.902, 3.867, 10.42], [7.731, 10.751, 13.23], [0.284, 7.279, 9.534], [8.603, 9.295, 13.361], [8.634, 6.988, 11.496], [0.914, 5.983, 10.213], [7.291, 6.694, 8.74], [4.309, 4.074, 7.036], [9.671, 1.847, 14.458], [5.381, 7.093, 14.608], [3.362, 9.729, 8.546], [4.557, 2.524, 7.349], [8.149, 4.062, 5.739], [8.451, 0.153, 7.612], [8.473, 1.536, 8.481], [8.61, 8.928, 14.908], [3.475, 0.381, 9.711], [7.405, 5.312, 7.892], [1.31, 8.541, 9.415], [3.285, 7.091, 8.112], [7.002, 2.208, 8.55], [9.685, 7.836, 5.696], [0.122, 6.254, 15.255], [9.542, 4.054, 11.996], [7.784, 6.464, 10.234], [2.788, 5.135, 12.619], [5.597, 8.731, 14.842], [8.267, 1.803, 13.696], [3.25, 0.853, 12.572], [9.212, 1.08, 9.852], [0.548, 3.742, 12.769], [4.376, 4.826, 8.471], [2.158, 3.757, 12.125], [4.528, 6.953, 13.223], [2.983, 2.479, 12.574], [0.793, 4.422, 9.78], [0.984, 4.418, 8.227], [1.977, 0.956, 9.77], [2.36, 9.05, 14.878], [9.368, 2.627, 7.721], [7.146, 10.518, 16.556], [7.318, 6.586, 5.566], [1.026, 5.926, 5.97], [5.529, 4.662, 6.111], [3.159, 1.802, 17.125], [3.211, 7.142, 20.678], [5.698, 1.896, 22.437], [3.211, 10.641, 20.68], [8.208, 2.029, 16.895], [5.741, 7.142, 20.48], [0.494, 7.138, 20.501], [4.758, 5.662, 18.627], [5.697, 5.393, 22.434], [2.899, 1.888, 22.498], [7.053, 1.77, 18.476], [8.138, 8.89, 22.5], [0.453, 5.388, 22.457], [5.698, 8.898, 22.43], [8.468, 3.635, 20.686], [9.676, 1.929, 18.906], [5.918, 10.681, 18.325], [1.323, 8.777, 13.37], [4.681, 8.843, 18.582], [9.775, 5.413, 18.878], [0.283, 7.189, 13.976], [5.74, 10.649, 20.476], [1.75, 7.139, 22.081], [7.453, 7.043, 17.106], [0.604, 6.942, 18.39], [8.579, 8.896, 16.961], [9.585, 1.887, 20.98], [5.883, 10.682, 14.864], [6.991, 10.64, 22.065], [9.634, 10.702, 16.944], [0.495, 10.64, 20.5], [4.424, 6.824, 15.982], [8.453, 2.955, 12.514], [1.75, 3.638, 22.08], [-0.313, 7.189, 16.563], [9.582, 5.387, 20.983], [-0.404, 8.809, 18.699], [6.991, 7.14, 22.067], [1.75, 10.639, 22.081], [8.467, 10.638, 20.684], [7.251, 9.053, 18.614], [4.475, 1.707, 18.815], [5.742, 3.638, 20.478], [0.318, 3.661, 18.471], [4.082, 3.64, 16.994], [7.297, 3.797, 16.984], [6.99, 3.636, 22.067], [2.898, 8.889, 22.497], [4.329, 5.392, 20.961], [3.301, 5.463, 17.105], [6.038, 7.345, 18.438], [0.495, 3.633, 20.498], [3.213, 3.64, 20.682], [0.485, 10.826, 18.366], [0.449, 3.364, 15.017], [4.66, 10.901, 16.513], [4.328, 8.893, 20.959], [4.33, 1.891, 20.96], [2.019, 2.417, 15.567], [0.454, 8.89, 22.458], [8.137, 5.386, 22.498], [9.763, 7.873, 10.638], [9.584, 8.889, 20.983], [6.604, 6.126, 14.563], [1.67, 2.146, 18.409], [7.11, 2.005, 14.825], [0.454, 1.891, 22.458], [8.14, 1.886, 22.499], [2.347, 7.75, 12.046], [8.468, 7.139, 20.688], [2.897, 5.391, 22.496], [4.332, 0.651, 13.748], [9.982, 3.149, 16.723], [1.765, 5.07, 18.353], [1.758, 10.695, 12.561], [7.718, 5.396, 15.912], [2.375, 7.365, 17.641], [2.177, 10.394, 17.459], [0.319, 10.556, 10.673], [3.432, 8.89, 16.59], [5.773, 3.457, 18.317]]}, "notes_on_the_results": {"known_limit": "Where our DFT code holds a lanthanide's 4f shell in the core, it uses pslibrary's PAW files with an added f projector. That projector was set by agreement with VASP, so a repeat in VASP isn't wholly independent. "}, "run_times": ["melt and quench of 2 cells with the learned potential PET-MAD, 64 runs (153 atoms): 1,889 to 3,567 s each on 4 vCPUs (AMD EPYC, Intel Xeon).", "r²SCAN relaxation in our DFT code, 128 runs (153 atoms): 100 to 646 s each on 16 vCPUs (AMD EPYC, Intel Xeon).", "HSE06 single point in our DFT code, 4 runs (153 atoms): 414 to 759 s each on 16 vCPUs (AMD EPYC)."]}